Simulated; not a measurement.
{"series": "Core levels of the products of the adsorption of the compounds MCl3 on bare α-Al₂O₃(0001)", "what_changes": "the central atom M", "about": "These values are gathered from the members' own records, and the series may have further members that aren't given here. A pair of members is compared in the methods that have both. The methods disagree on it if two put it in opposite orders, each by more than any stated margin, and it's otherwise too close to tell if one is within that margin. Signs are counted likewise. A percentage is null where the mean size is within the margin. Agreement between methods doesn't show that they're right.", "quantities": [{"quantity": "shift of the named atom's line from the free molecule's, in eV", "methods_and_checks": ["Plane-wave PAW DFT in VASP 6.6.1, as the difference of total energies with and without a core hole, corrected on a surface for the hole's periodic images. Each functional takes the same structure, which r²SCAN+rVV10 in our DFT code relaxed, mostly from a learned potential's proposal. Each element's binding energies are tied to one measured line, so the functionals' agreement on their size shows little, and it's their changes between members that test them. The runs have a frozen core, and on our test molecules r²SCAN's 2p shifts of Al, Si, P and S were on average 6 to 7% larger than all-electron PySCF's, by up to 0.6 eV, and some metals' were off by as large a share or more. A small shift whose initial- and final-state parts nearly cancel can be off by a larger one. A member with unlike atoms of an element gives the sort that its note names. Unless the quantity names an element, that atom can be of another element from one member to the next, as the one that binds comes first. Outside metals each face has its own zero, its vacuum level, so a change of binding energy between faces includes that of their potentials, and spectra wouldn't show it as it stands. Members can differ in their site and coverage, and their own records have the known errors."], "members": [{"member": "BCl3", "note": "1s of B in BCl2, bonded to 2 Cl, and to 2 O of the surface; counted from free BCl3's B bonded to 3 Cl; its sort is unchecked against measurements", "r²SCAN": -1.33, "HSE06": -1.38, "PBEsol": -1.34}, {"member": "PCl3", "note": "2p3/2 of P, bonded to 3 O of the surface; counted from free PCl3's P bonded to 3 Cl; its sort is unchecked against measurements", "r²SCAN": -1.59, "HSE06": -1.52, "PBEsol": -1.64}], "agreement": {"margin": 0.1, "all methods": {"on_each_member's_sign": {"agree": 2, "disagree": 0}, "on_each_pair's_order": {"agree": 1, "disagree": 0}}, "HSE06 against r²SCAN": {"on_each_member's_sign": {"agree": 2, "disagree": 0}, "on_each_pair's_order": {"agree": 1, "disagree": 0}, "mean_difference": 0.01, "mean_absolute_difference_as_percent_of_the_mean_size": 4.1, "mean_absolute_difference_in_changes_between_members_as_percent_of_their_mean_size": 46.2}, "PBEsol against r²SCAN": {"on_each_member's_sign": {"agree": 2, "disagree": 0}, "on_each_pair's_order": {"agree": 1, "disagree": 0}, "mean_difference": -0.03, "mean_absolute_difference_as_percent_of_the_mean_size": 2.1, "mean_absolute_difference_in_changes_between_members_as_percent_of_their_mean_size": 15.4}}}, {"quantity": "Cl 2p3/2 binding energy from the clean face's vacuum level, in eV", "methods_and_checks": ["Plane-wave PAW DFT in VASP 6.6.1, as the difference of total energies with and without a core hole, corrected on a surface for the hole's periodic images. Each functional takes the same structure, which r²SCAN+rVV10 in our DFT code relaxed, mostly from a learned potential's proposal. Each element's binding energies are tied to one measured line, so the functionals' agreement on their size shows little, and it's their changes between members that test them. The runs have a frozen core, and on our test molecules r²SCAN's 2p shifts of Al, Si, P and S were on average 6 to 7% larger than all-electron PySCF's, by up to 0.6 eV, and some metals' were off by as large a share or more. A small shift whose initial- and final-state parts nearly cancel can be off by a larger one. A member with unlike atoms of an element gives the sort that its note names. Unless the quantity names an element, that atom can be of another element from one member to the next, as the one that binds comes first. Outside metals each face has its own zero, its vacuum level, so a change of binding energy between faces includes that of their potentials, and spectra wouldn't show it as it stands. Members can differ in their site and coverage, and their own records have the known errors."], "members": [{"member": "BCl3", "note": "2p3/2 of Cl in BCl2, bonded to B, and to Al of the surface; its sort is unchecked against measurements", "r²SCAN": 204.91, "HSE06": 204.89, "PBEsol": 204.92}, {"member": "PCl3", "note": "2p3/2 of Cl, bonded to Al of the surface; its sort is unchecked against measurements", "r²SCAN": 203.39, "HSE06": 203.37, "PBEsol": 203.47}], "agreement": {"margin": 0.1, "all methods": {"on_each_member's_sign": {"agree": 2, "disagree": 0}, "on_each_pair's_order": {"agree": 1, "disagree": 0}}, "HSE06 against r²SCAN": {"on_each_member's_sign": {"agree": 2, "disagree": 0}, "on_each_pair's_order": {"agree": 1, "disagree": 0}, "mean_difference": -0.02, "mean_absolute_difference_as_percent_of_the_mean_size": 0.0, "mean_absolute_difference_in_changes_between_members_as_percent_of_their_mean_size": 0.0}, "PBEsol against r²SCAN": {"on_each_member's_sign": {"agree": 2, "disagree": 0}, "on_each_pair's_order": {"agree": 1, "disagree": 0}, "mean_difference": 0.045, "mean_absolute_difference_as_percent_of_the_mean_size": 0.0, "mean_absolute_difference_in_changes_between_members_as_percent_of_their_mean_size": 4.6}}}, {"quantity": "shift from the substrate's own line, of a surface atom that the species has changed, in eV", "methods_and_checks": ["Plane-wave PAW DFT in VASP 6.6.1, as the difference of total energies with and without a core hole, corrected on a surface for the hole's periodic images. Each functional takes the same structure, which r²SCAN+rVV10 in our DFT code relaxed, mostly from a learned potential's proposal. Each element's binding energies are tied to one measured line, so the functionals' agreement on their size shows little, and it's their changes between members that test them. The runs have a frozen core, and on our test molecules r²SCAN's 2p shifts of Al, Si, P and S were on average 6 to 7% larger than all-electron PySCF's, by up to 0.6 eV, and some metals' were off by as large a share or more. A small shift whose initial- and final-state parts nearly cancel can be off by a larger one. A member with unlike atoms of an element gives the sort that its note names. Unless the quantity names an element, that atom can be of another element from one member to the next, as the one that binds comes first. Outside metals each face has its own zero, its vacuum level, so a change of binding energy between faces includes that of their potentials, and spectra wouldn't show it as it stands. Members can differ in their site and coverage, and their own records have the known errors."], "members": [{"member": "BCl3", "note": "1s of surface O bonded to 2 Al, and to B of the species; its sort is unchecked against measurements", "r²SCAN": 1.48, "HSE06": 1.49, "PBEsol": 1.4}, {"member": "PCl3", "note": "1s of surface O bonded to 3 Al, and to P of the species; its sort is unchecked against measurements", "r²SCAN": 2.0, "HSE06": 2.03, "PBEsol": 1.89}], "agreement": {"margin": 0.1, "all methods": {"on_each_member's_sign": {"agree": 2, "disagree": 0}, "on_each_pair's_order": {"agree": 1, "disagree": 0}}, "HSE06 against r²SCAN": {"on_each_member's_sign": {"agree": 2, "disagree": 0}, "on_each_pair's_order": {"agree": 1, "disagree": 0}, "mean_difference": 0.02, "mean_absolute_difference_as_percent_of_the_mean_size": 1.1, "mean_absolute_difference_in_changes_between_members_as_percent_of_their_mean_size": 3.8}, "PBEsol against r²SCAN": {"on_each_member's_sign": {"agree": 2, "disagree": 0}, "on_each_pair's_order": {"agree": 1, "disagree": 0}, "mean_difference": -0.095, "mean_absolute_difference_as_percent_of_the_mean_size": 5.5, "mean_absolute_difference_in_changes_between_members_as_percent_of_their_mean_size": 5.8}}}]}